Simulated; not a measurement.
{"subject": "Diffusion of one Fe adatom on bare ZrN(100)", "series": ["Adatoms on bare ZrN(100), in which the adatom changes", "Fe adatoms on bare faces of compounds and semiconductors, in which the substrate changes"], "substrate": "The cell has Zr₃₆N₃₆ and one adatom, in 9.71 × 9.71 Å at 90°, and is 22.4 Å high. The slab was cut from the bulk crystal, with 4 atomic layers. The lowest 2 are held at the bulk's places. Its lattice constants are r²SCAN+rVV10's. The clean slab was relaxed in each semilocal method, also from one random shake, which found nothing lower by over 0.02 eV.", "method": {"r²SCAN+rVV10": "Plane-wave PAW in the DFT code, with a cutoff of 510 eV (the middle of a smooth one), 3 × 3 k-points centred on Γ, Gaussian smearing of 0.15 eV extrapolated to zero, and a dipole correction. Spin is collinear, with a free moment. Each site and saddle is converged to 0.03 eV/Å on DFT's own forces, and each saddle's DFT curvature along its path is negative or nearly zero, unless a doubt says otherwise. Forces had an SCF tolerance of 1e-6 eV an atom, which is looser than the default. Each energy had the default, and the program's search for lower electronic states.", "rev-vdW-DF2": "Converged in the same way in the same cell, with a cutoff of 510 eV. Its points began at r²SCAN+rVV10's, and it had no search of its own for other sites or paths.", "RPBE": "Converged in the same way in the same cell, with a cutoff of 510 eV. Its points began at r²SCAN+rVV10's, and it had no search of its own for other sites or paths.", "search": "The learned potential PET-OMat-S v1.0.0, corrected to this case's 22 r²SCAN+rVV10 points, proposed the structures. From 6 unlike places it found 2 sites and traced 1 path between sites. Exchange with the surface's atoms isn't covered. Every energy here is DFT's, but which sites a saddle joins, and the stability of each point in other directions, rest on that corrected potential.", "left_out": "The energies have no zero-point or thermal part, and no spin–orbit coupling. The cell is neutral, and the surface has no defects but those named."}, "known_errors": ["Against 87 measured barriers on flat faces, mostly of metals, r²SCAN+rVV10's median error is 26% (0.08 eV), more often too high than too low, which misses our mark of 20%. Between cases that share an adatom or a substrate and differ by over 0.1 eV, it has the right order in 169 of 186 pairs, with a mean error of 47% of the mean difference. The measurements have errors too, and those of different laboratories sometimes differ severalfold. Only 9 of them aren't on metals (Ge(001), Si(001), TiO2(110), graphene), and there the median error is 31% (0.09 eV), or 26% in PBEsol.", "Against 26 measured adsorption energies of metal atoms, nearly all on metals, r²SCAN+rVV10's median error is 26% (0.53 eV; always guessing the measured median gives 15%), and it binds too strongly in 21. That misses our mark of 10%.", "A harder search from other starts, begun on another potential, was made for 19 random cases of this sort (4 slower ones, on the less symmetric faces above all, had not ended, and may do worse). It changed 1 of 18 barriers by over 0.03 eV (+0.12 eV), and 3 more had a value in only one of the searches. Rearranged structures are only met by chance, and it met one over 0.1 eV below the usual search's lowest in 4 of those cases. In one its lowest site was 0.1 eV (3%) lower.", "Thicker or wider slabs of this sort weren't tried with an adatom."], "meanings": "An adsorption energy is from the clean slab and the free atom, and is negative where the atom binds. A barrier for hopping is the highest saddle on the lowest route that was found from the adatom's lowest site to a copy of it, less that site's energy. A structure counts as rearranged, and not as a site, if an atom of the slab has left its place, or if the adatom lies over 2 Å below where it would touch the slab from above (by covalent radii).", "doubts": ["Some of these results are doubtful; see the notes after them."], "energies_eV": {"barrier for hopping, in the easiest direction": {"r²SCAN+rVV10": 1.011, "rev-vdW-DF2": 0.873, "RPBE": 0.778}, "adsorption energy": {"r²SCAN+rVV10": -3.105, "rev-vdW-DF2": -2.994, "RPBE": -2.345}}, "agreement_between_methods": ["The barrier for hopping spans 0.233 eV among these 3 methods, or 26% of their mean size.", "The adsorption energy spans 0.760 eV among these 3 methods, or 27% of their mean size.", "They agree on the sign of each energy that more than one of them gives."], "rates_per_second": {"about": "At 25, 100, 250 and 400 °C, for crossing one copy of that saddle from the site that its barrier counts from, by transition-state theory with no tunnelling or recrossing. Every method takes r²SCAN+rVV10's prefactors, which treat the adatom alone, on a held slab, as a quantum harmonic oscillator. The prefactors haven't been checked against measurements, and an error of 0.1 eV in a barrier changes a rate 49-fold at 25 °C and 5.6-fold at 400 °C.", "hopping, in the easiest direction": {"prefactor": "7.8e12, 7.6e12, 7.5e12, 7.4e12 (from vibrations of 3.1, 3.1 and 7.2 THz at the site, and 3.0 and 3.2 THz across the saddle)", "r²SCAN+rVV10": "6.3e-5, 1.7e-1, 1.4e3, 2.0e5", "rev-vdW-DF2": "1.4e-2, 1.2e1, 2.9e4, 2.2e6", "RPBE": "5.5e-1, 2.4e2, 2.4e5, 1.1e7", "fastest_over_slowest": "8.7e3, 1.4e3, 1.8e2, 56"}}, "routes_in_r²SCAN+rVV10": {"barrier for hopping, in the easiest direction": "Routes of this height span the whole plane. On the corrected potential one of them has 1 move, of 3.2 Å, and advances by (-3.2, 0.0) Å."}, "sites_and_saddles_in_r²SCAN+rVV10": {"lowest site": {"nearest_neighbours_A": "1 N at 1.89, 4 Zr at 2.96", "height_over_the_clean_slab's_outermost_atom_A": 1.76, "most_displaced_atom_of_the_slab": "N, by 0.13 Å", "adatom's_Bader_charge_e": -0.31, "adatom's_Hirshfeld_moment_muB": 3.51, "cell's_moment_muB": 2.61, "change_in_the_work_function_eV": 0.92, "atoms_around_the_adatom_A": "Fe 0.00 0.00 0.00; N 0.00 0.00 -1.89; Zr 1.64 1.64 -1.83; Zr 1.64 -1.64 -1.83; Zr -1.64 -1.64 -1.83; Zr -1.64 1.64 -1.83; N 3.26 0.00 -1.81; N 0.00 3.26 -1.81; N 0.00 -3.26 -1.81; N -3.26 0.00 -1.81; Zr 0.00 0.00 -4.06"}, "saddle of the hop": {"energy_over_the_lowest_site_eV": 1.011, "nearest_neighbours_A": "1 Zr at 2.81, 1 Zr at 2.82", "height_over_the_clean_slab's_outermost_atom_A": 2.24, "most_displaced_atom_of_the_slab": "Zr, by 0.09 Å", "adatom's_Bader_charge_e": -0.36, "adatom's_Hirshfeld_moment_muB": 3.4, "cell's_moment_muB": 3.42, "change_in_the_work_function_eV": 0.77, "adatom's_rough_share_of_the_motion_along_the_path": 0.88, "atoms_around_the_adatom_A": "Fe 0.00 0.00 0.00; Zr 0.00 -1.63 -2.29; Zr 0.00 1.64 -2.29; N -1.64 0.01 -2.30; N 1.65 0.01 -2.30; N -1.62 -3.24 -2.26; N 1.63 -3.24 -2.26; N -1.62 3.25 -2.26; N 1.63 3.25 -2.26"}}, "clean_surface": {"work_function_eV": {"r²SCAN+rVV10": 2.27, "rev-vdW-DF2": 2.72, "RPBE": 2.16}, "top_layer's_d_band_centre_from_the_Fermi_level_eV": {"r²SCAN+rVV10": {"Zr": 1.39}}}, "free_atom": {"moment_muB": {"r²SCAN+rVV10": 4.0, "rev-vdW-DF2": 4.0, "RPBE": 4.0}}, "notes_on_the_results": {"doubts": ["For the lowest site, saddle of the hop and clean slab, the program warned in r²SCAN+rVV10 that some electron density remains in the middle of the vacuum.", "For the lowest site, saddle of the hop and clean slab, the program warned in rev-vdW-DF2 that some electron density remains in the middle of the vacuum.", "For the lowest site, saddle of the hop and clean slab, the program warned in RPBE that some electron density remains in the middle of the vacuum."]}, "run_times": ["r²SCAN+rVV10 relaxation of a clean slab (72 atoms): 314 s on 16 vCPUs (AMD EPYC).", "search for sites and paths on the learned potential PET-OMat-S v1.0.0 (73 atoms): 60 s on 8 vCPUs (Intel Xeon).", "r²SCAN+rVV10 single points that steer the search in the DFT code, 4 runs (73 atoms): 17 to 29 s each on one H100.", "search for sites and paths on the learned potential PET-OMat-S v1.0.0, corrected to the DFT points so far, 4 runs (73 atoms): 66 to 158 s each on 8 vCPUs (AMD EPYC, Intel Xeon).", "r²SCAN+rVV10 points that settle a minimum, and its search for lower states, in the DFT code, 2 runs (73 atoms): 43 s each on one H100.", "r²SCAN+rVV10 points that settle a saddle, and its search for lower states, in the DFT code (73 atoms): 100 s on one H100.", "r²SCAN+rVV10 single point of a clean slab, with the search for lower states, in the DFT code (72 atoms): 300 s on 16 vCPUs (AMD EPYC).", "r²SCAN+rVV10 states of a free atom in the DFT code (1 atoms): 74 s on 8 vCPUs (AMD EPYC).", "r²SCAN+rVV10 single points for the adatom's vibrations in the DFT code, 2 runs (73 atoms): 39 to 40 s each on one H100.", "rev-vdW-DF2 relaxation of a clean slab, 2 runs (72 atoms): 18 to 188 s each on 16 vCPUs (AMD EPYC).", "rev-vdW-DF2 single point of a clean slab, with the search for lower states, in the DFT code (72 atoms): 168 s on 16 vCPUs (AMD EPYC).", "rev-vdW-DF2 states of a free atom in the DFT code (1 atoms): 270 s on 8 vCPUs (AMD EPYC).", "rev-vdW-DF2 points that settle a minimum, and its search for lower states, in the DFT code (73 atoms): 36 s on one H100.", "rev-vdW-DF2 points that settle a saddle, and its search for lower states, in the DFT code (73 atoms): 60 s on one H100.", "RPBE relaxation of a clean slab, 2 runs (72 atoms): 15 to 161 s each on 16 vCPUs (AMD EPYC).", "RPBE single point of a clean slab, with the search for lower states, in the DFT code (72 atoms): 232 s on 16 vCPUs (AMD EPYC).", "RPBE states of a free atom in the DFT code (1 atoms): 70 s on 8 vCPUs (AMD EPYC).", "RPBE points that settle a minimum, and its search for lower states, in the DFT code (73 atoms): 60 s on one H100.", "RPBE points that settle a saddle, and its search for lower states, in the DFT code (73 atoms): 194 s on one H100."]}